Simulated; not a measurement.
{"formula": "IrP2", "space_group": "P2_1/c", "property": "point defect", "of": {"defect": "interstitial H"}, "method": {"name": "r²SCAN supercell at one k-point, searched from several starting structures in PBEsol, corrected for its size, and set against HSE06's band edges", "program": "VASP 6.6.1, with our DFT code for the band edges and the permittivity, and pydefect 0.10.1 for the correction", "known_error": "Hydrogen's levels were 0.07 eV from measured ones on average in eight semiconductors; formation energies were 0.5 eV off for Schottky and Frenkel pairs, nearly all in halides, and a like calculation of neutral oxygen vacancies was 0.8 eV off."}, "notes": ["Charges from +1 to −1 were calculated, in a supercell of 72 atoms whose images lie 11.0 Å apart. There, at one mean-value k-point, away from Γ, VASP relaxed 15 defect structures with PBEsol, and then, with r²SCAN, the best at each charge that the defect held. A relaxation stops, often at its first step in the second functional, once it is predicted to gain under 4 meV more in the first or 8 meV in the second, and that gain is counted. One that runs out of steps may have up to 50 meV left. The size correction (after Kumagai and Oba) uses a static permittivity of 20 to 22 by axis.", "H₂ is taken as no richer than at 1000 K and 1 bar, and all else is at 0 K."], "caution": "Some of these results are doubtful; see the notes after them.", "values": {"host_band_gap_eV": 1.17, "stable_charges": [1, -1], "further_charges_may_be_stable": true, "transition_levels": [{"charges": "+1/-1", "above_valence_band_eV": 1.06, "below_conduction_band_eV": 0.1}], "formation_energy_with_fermi_level_at_valence_band_top_eV": {"+1": 1.21, "0": 2.29, "-1": 3.34}, "formation_energy_with_fermi_level_in_mid_gap_eV": 1.8, "growth_for_these_energies": {"favours_the_defect": "most", "chemical_potentials_from_elements_at_0_K_eV": {"H": -0.71}, "in_equilibrium_with": ["H₂ gas at 1000 K and 1 bar"]}}, "structure": {"cell": {"a": 5.771, "b": 5.806, "c": 5.87, "beta": 111.32}, "sites": [["Ir", "4e", 0.2278, 0.0011, 0.2085], ["P", "4e", 0.1654, 0.1235, 0.8119], ["P", "4e", 0.3422, 0.6183, 0.1298]], "relaxed_in": "r²SCAN", "starting_structure": "a calculated one from the Materials Project"}, "ground_state": {"method": "r²SCAN", "program": "our DFT code", "energy_above_hull_meV_per_atom": 0, "magnetic_order": "none"}, "notes_on_the_results": {"notes": ["Aligned by the mean electrostatic potential, HSE06's valence-band top lies 0.28 eV below r²SCAN's, and its conduction-band bottom 0.14 eV above r²SCAN's, whose gap is 0.75 eV with the supercell's settings. These values leave out spin–orbit coupling, which hardly changes the ground state's gap. Unless it is said below, a deep level stays put while those edges move, so its depth changes by that edge's shift.", "The level (+1/−1) takes more than one electron at once, but there the charge 0 lies 0.01 eV higher, so near that a negative U isn't shown.", "At a charge of +1, it has 1 Ir at 1.64 Å and 1 P at 1.69 Å. At a charge of −1, it has 1 P at 1.49 Å and 1 Ir at 1.73 Å.", "The level (+1/−1) lies so near the conduction-band bottom that the charge −1 may not be stable. Only its likeliest places were calculated, so a lower one may have been missed. Only the nearest neighbours are listed, so longer bonds may be left out.", "The remaining notes are on the crystal's structure and ground state.", "At its size, the gap in r²SCAN is typically 20 to 40% too narrow, by our tests, and can be under half the real one."]}, "run_times": {"this_property": ["Our DFT code, r²SCAN single point (12 atoms, 48 k-points): 7 s on 4 vCPUs (AMD EPYC).", "Our DFT code, HSE06 single point with band energies (12 atoms, 80 k-points, bands at 5 k-points): 1.7 min on 16 vCPUs (AMD EPYC).", "Our DFT code, r²SCAN single point with band energies (12 atoms, 96 k-points, bands at 4 k-points): 13 s on 4 vCPUs (AMD EPYC).", "Our DFT code, r²SCAN DFPT Γ-point phonons, permittivity and Born charges with their ground state (12 atoms, 80 k-points, further k-points of its own for the field's response): 34 s on 16 vCPUs (AMD EPYC).", "pydefect, finite-size charge corrections, 15 runs: 2 to 3 s each on 4 vCPUs (AMD EPYC), summing to 32 s.", "Its runs, timed or not, include those on the perfect crystal, and any on an element, but not those behind its hull of competing phases."]}}